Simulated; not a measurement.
{"formula": "La2W2O9", "space_group": "P-1", "property": "core-level shift in X-ray photoemission", "of": {"line": "La 3d", "reference": "fcc lanthanum, in space group 225"}, "method": {"name": "r²SCAN without spin–orbit coupling, with a core electron taken out of one atom in a supercell of 52 atoms, and the valence electrons relaxed (ΔSCF). Our own script subtracts the reference crystal's result", "program": "VASP 6.6.1, with our DFT code and pydefect 0.10.1 for a charged supercell's images", "known_error": "We have set no line of La against a measurement, and it may miss by more than other elements' did. In our tests on 16 lines of oxides with a gap, 11 shifts were 0.4 to 1.5 eV above the measured ones, by 1.1 on average, and the others, which were Ti's and those of the narrow-gap Bi₂O₂Se, were up to 0.8 below them."}, "notes": ["The hole leaves the supercell charged. The screening part includes a correction of +0.51 eV for its periodic images, with the electrons' permittivity of 4.2 to 4.9 that our DFT code gives in r²SCAN.", "Counted from the valence band's top, as the known error's measurements of such crystals are too, a shift tells as much of that top as of the atom's charge. Counted from the Fermi level, as most spectra are, the line would lie higher by up to that top's real distance from the conduction band. The top is r²SCAN's, whose error differs between kinds of state, so a small shift between two crystals with unlike tops may be the functional's.", "A real line of La is often split, since a hole can change the filling of the f shell or couple to it, and this gives only one energy for it. The shell needn't screen the hole here as it does in the reference, which can itself shift the line by 1 eV or more. In our tests, a second code's shift was 0.7 eV lower than VASP's for La in LaN, and 1.2 for Ce in CeO₂.", "The sites of La are numbered as the structure lists them, and a value without a site is the mean over its atoms.", "A positive shift is a higher binding energy than the reference's. The initial-state part is from the level's depth in the ground state, and the screening part is positive where the hole is screened less well than in the reference. Satellites, vibrations and surfaces are left out.", "The level's depth is from the crystal's own cell, and the screening part from two runs of the supercell with the same settings, with the hole and without. There the hole's atom is a species of its own, and the others may have softer PAW files.", "The reference was calculated at its structure as relaxed in r²SCAN.", "The remaining notes are on the crystal's structure and ground state.", "In a wide-gap oxide of Ti, V, Nb, Ta, Mo or W, the gap in r²SCAN is typically 0 to 15% below the measured edge of absorption, by our tests."], "structure": {"cell": {"a": 7.048, "b": 7.292, "c": 7.304, "alpha": 70.42, "beta": 83.41, "gamma": 84.98}, "sites": [["La", "2i", 0.124, 0.4123, 0.2708], ["La", "2i", 0.3427, 0.8486, 0.742], ["W", "2i", 0.2219, 0.9385, 0.2711], ["W", "2i", 0.3435, 0.3543, 0.7971], ["O", "2i", 0.0091, 0.0955, 0.2288], ["O", "2i", 0.1581, 0.7459, 0.4909], ["O", "2i", 0.1545, 0.354, 0.65], ["O", "2i", 0.1818, 0.5282, 0.9038], ["O", "2i", 0.2275, 0.8181, 0.0887], ["O", "2i", 0.3127, 0.0899, 0.4166], ["O", "2i", 0.3564, 0.1973, 0.0544], ["O", "2i", 0.4786, 0.4649, 0.292], ["O", "2i", 0.4873, 0.1542, 0.7233]], "relaxed_in": "r²SCAN", "starting_structure": "a measured one from the Crystallography Open Database"}, "values": {"binding_energy_shift_eV": 1.02, "initial_state_part_eV": -2.93, "screening_part_eV": 3.95, "binding_energy_shift_by_site_eV": {"La1": 1.2, "La2": 0.84}, "initial_state_part_by_site_eV": {"La1": -2.54, "La2": -3.31}, "screening_part_by_site_eV": {"La1": 3.73, "La2": 4.16}, "counted_from": "the valence band's top", "reference_counted_from": "the Fermi level"}, "ground_state": {"method": "r²SCAN", "program": "our DFT code", "energy_above_hull_meV_per_atom": 0, "magnetic_order": "none"}, "notes_on_the_results": {"notes": ["Only the shift is given, since we have no measured line of the reference to set a scale."]}, "run_times": {"this_property": ["Our DFT code, r²SCAN DFPT permittivity and Born charges with their ground state (26 atoms, 36 k-points, further k-points of its own for the field's response): 4 s on one H100 GPU.", "pydefect, image-charge correction: 2 s on 4 vCPUs (Intel Xeon).", "Its runs, timed or not, include those on its reference."]}}